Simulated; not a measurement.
{"formula": "Mg6Au5As", "space_group": "Immm", "property": "Mössbauer parameters", "of": {"nucleus": "197Au"}, "method": {"name": "r²SCAN", "program": "dft", "known_error": "Those of linear gold(I) were 11 to 38% too small, and those of square-planar gold(III) up to 1.9 mm/s off, most of all where the measured one is near zero."}, "notes": ["Spin–orbit coupling is left out, which can move the gradients at and beside Au. In our tests it moved some heavy elements' by next to nothing, and Bi's in Bi₂Se₃ by over half.", "The line was fitted to shifts from −1.47 to +2.45 mm/s, so one outside that range may be further off."], "caution": "Some of these results are doubtful; see the notes after them.", "structure": {"cell": {"a": 4.634, "b": 6.563, "c": 14.024}, "sites": [["Mg", "4g", 0, 0.2497, 0], ["Mg", "8l", 0, 0.2484, 0.3331], ["Au", "2b", 0, 0.5, 0.5], ["Au", "4i", 0, 0, 0.1629], ["Au", "4j", 0.5, 0, 0.3254], ["As", "2c", 0.5, 0.5, 0]], "relaxed_in": "r²SCAN", "starting_structure": "a calculated one from the Alexandria database"}, "values": {"sites": {"Au1": {"isomer_shift_mm_per_s": null, "quadrupole_splitting_mm_per_s": 1.45, "Vzz_1e21_V_per_m2": 13.5, "asymmetry": 0.32, "Vzz_axis": "along b"}, "Au2": {"isomer_shift_mm_per_s": null, "quadrupole_splitting_mm_per_s": 0.07}, "Au3": {"isomer_shift_mm_per_s": null, "quadrupole_splitting_mm_per_s": -0.74, "Vzz_1e21_V_per_m2": -6.62, "asymmetry": 0.54, "Vzz_axis": "along b"}}}, "ground_state": {"method": "r²SCAN", "program": "dft", "energy_above_hull_meV_per_atom": 80, "magnetic_order": "none"}, "notes_on_the_results": {"notes": ["The parameters are for atoms at rest. Velocities are for the γ ray of 77.3 keV. The splitting has the sign of eQVzz, for the ground level's tabulated quadrupole moment Q of +547 mb (Stone, IAEA, INDC(NDS)-0833, 2021). A site's number counts its element's sites in the structure's order.", "At Au1 the isomer shift comes out as +4.79 mm/s.", "At Au1, a coarser mesh of k-points changes the quadrupole splitting by 0.09 mm/s.", "At Au2 the isomer shift comes out as +3.89 mm/s.", "At Au2, a coarser mesh of k-points changes the quadrupole splitting by 0.05 mm/s.", "So its gradient, in 10²¹ V/m², isn't given as a value: Vzz = +0.68 along a and η = 0.12.", "At Au3 the isomer shift comes out as +4.82 mm/s.", "By Löwdin's projections in the DFT code, Au1's d orbitals hold 9.83 electrons, and dxy + dx²−y² − (dxz + dyz)/2 − dz² is −0.01, with z along the axis of Vzz; Au2's d orbitals hold 9.83 electrons, and dxy + dx²−y² − (dxz + dyz)/2 − dz² is 0.00, with z along the axis of Vzz; Au3's d orbitals hold 9.83 electrons, and dxy + dx²−y² − (dxz + dyz)/2 − dz² is 0.00, with z along the axis of Vzz. These counts move charge from anions to cations, so they compare only between sites with like neighbours, and to about 0.03 electron. A positive imbalance makes Vzz more positive, but uneven p orbitals, which aren't counted, often outweigh it.", "The isomer shift is against a source in Pt, from the density at the nucleus by a straight line that is fitted to the measured shifts of 12 sites. It misses those by nearly a fifth of their range, so the shift isn't given as a value."]}, "run_times": {"this_property": ["r²SCAN single point with electric field gradients (12 atoms, 960 k-points): 62 s on 4 vCPUs (Intel Xeon).", "r²SCAN single point with electric field gradients on a coarser k-mesh as a check (12 atoms, 432 k-points): 26 s on 4 vCPUs (Intel Xeon).", "r²SCAN single point (12 atoms, 432 k-points): 17 s on 16 vCPUs (Intel Xeon).", "Together these used 10 vCPU-minutes."]}}